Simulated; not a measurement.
{"formula": "Ag2Se", "space_group": "P2_12_12_1", "property": "surface energy and work function", "of": {"face": "(0 0 1)", "termination": "Se, with Ag at 0.29 Å beneath it as cut"}, "method": {"name": "r²SCAN on a slab", "program": "dft", "known_error": "In our r²SCAN tests, work functions were 0.2 eV too low on average and up to 0.7 (37 faces of 16 crystals), and five elements' mean surface energies within 21% of measurement; compounds' are untested."}, "notes": ["The surface stress is rough: in our test on one face of a metal, it went from 0.8 to 1.9 N/m with the mesh and the thickness.", "The cut breaks 12.7 Ag–Se (2.71 to 2.79 Å) and 6.4 Ag–Ag (2.98 Å) bonds per nm², for the two new faces together.", "The slab is bare and stoichiometric. A learned potential (PET-OMat) chose its cut and starting positions, from which r²SCAN relaxed it. A reconstruction may have been missed, and no other thickness was tried.", "The remaining notes are on the crystal's structure and ground state.", "r²SCAN puts Cu's and Ag's filled d levels too high, so such a compound's gap is typically 0.6 to 1.1 eV too narrow, and can close."], "caution": "Some of these results are doubtful; see the notes after them.", "values": {"surface_energy_J_per_m2": 0.44, "work_function_eV": 5.14, "tensile_surface_stress_averaged_over_directions_N_per_m": -0.3, "outer_atoms_move_out_from_slab_middle_A": {"Se": 0.34}}, "structure": {"cell": {"a": 4.441, "b": 7.067, "c": 7.691}, "sites": [["Ag", "4a", 0.0204, 0.2313, 0.3757], ["Ag", "4a", 0.1861, 0.6181, 0.5564], ["Se", "4a", 0.1209, 0.9931, 0.6618]], "relaxed_in": "r²SCAN", "starting_structure": "a measured one from the Crystallography Open Database", "slab": {"atoms": 24, "thickness_A": 15.4, "surface_cell": {"a": 4.44, "b": 7.07, "gamma": 90.0}}}, "ground_state": {"method": "r²SCAN", "program": "dft", "energy_above_hull_meV_per_atom": 0, "magnetic_order": "none"}, "notes_on_the_results": {"notes": ["Relaxing moves Ag atoms by up to 1.0 Å, so the values are of a face that has rearranged, and may no longer end as it was cut."]}, "run_times": {"this_property": ["The learned potential PET-OMat, first guess at the structure, which DFT may not use (12 atoms): 7 s on 4 vCPUs (Intel Xeon).", "The learned potential PET-OMat, screening and relaxations of candidate slabs, 3 runs (at most 112 atoms): from 85 s (1 face) to 7.5 min (13 faces) on 16 vCPUs, summing to 11 min.", "r²SCAN relaxation in a fixed cell, 3 runs (cell with vacuum): from 60 s (24 atoms, 45 k-points, 6 steps) to 2.9 min (36 atoms, 30 k-points, 8 steps) on 16 vCPUs, summing to 5.0 min.", "r²SCAN single point, 3 runs: from 2.0 min (12 atoms, 936 k-points) to 4.6 min (12 atoms, 952 k-points) on 4 vCPUs (Intel Xeon), summing to 11 min.", "r²SCAN single point, 3 runs: from 32 s (12 atoms, 1,040 k-points) to 63 s (24 atoms, 104 k-points, cell with vacuum) on 16 vCPUs (AMD EPYC), summing to 2.5 min.", "r²SCAN single point with band energies (36 atoms, 56 k-points, bands at 16 k-points, cell with vacuum): 5.8 min on 4 vCPUs (Intel Xeon 6975P-C).", "Together these used 6.0 vCPU-hours.", "These runs were for 3 cuts of its faces together."]}}